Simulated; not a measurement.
{"formula": "TlIn2TiBr6", "space_group": "P-1", "property": "effective masses", "method": {"name": "r²SCAN+U+rVV10 without spin–orbit coupling or phonons, as the bare bands' conductivity masses, averaged over each edge's carriers at 300 K", "program": "The DFT code and BoltzTraP2 26.3.1"}, "notes": ["A carrier's mass is the harmonic mean over directions.", "The distance to the next band is the least at one k-point, among the states within 0.1 eV of the edge.", "A density-of-states mass is that of one band with both spins which would hold as many carriers.", "The moments are held in their order, which a real crystal may have lost at 300 K. Another order, even of nearly the same energy, can halve or double a heavy mass.", "These masses can depend strongly on the U, and with the same U two codes differed by a quarter in one of our tests. Real carriers in such a crystal may hop as small polarons, which are left out.", "Coordinates of k are in the reciprocal axes of the conventional cell.", "The remaining notes are on the crystal's structure and ground state.", "In our tests on five chlorides and bromides, the gap in r²SCAN with a U was up to 1.5 eV too narrow.", "r²SCAN+U+rVV10 can choose the wrong magnetic order, or give one to a crystal that really has none.", "A U can give moments to a compound with one d electron that really has none, as it does the metal SrVO₃, and VO₂, whose ions really pair.", "With a U, an order of the d orbitals can distort a crystal far more than it really does."], "caution": "Some of these results are doubtful; see the notes after them.", "structure": {"cell": {"a": 7.24, "b": 7.254, "c": 7.302, "alpha": 70.35, "beta": 70.56, "gamma": 70.9}, "sites": [["Tl", "1a", 0, 0, 0], ["In", "2i", 0.2732, 0.2545, 0.2531], ["Ti", "1h", 0.5, 0.5, 0.5], ["Br", "2i", 0.1776, 0.3737, 0.6731], ["Br", "2i", 0.3249, 0.8251, 0.6296], ["Br", "2i", 0.3718, 0.679, 0.175]], "relaxed_in": "r²SCAN+U+rVV10 (U = 1.4 eV on Ti)", "starting_structure": "a calculated one from the Alexandria database"}, "values": {"electron_mass_mₑ": 3.6, "electron_masses_by_direction_mₑ": {"at 9° from a": 1.9, "at 19° from [1−1−1]": 5.2, "at 19° from the normal to the ac plane": 8.7}, "electron_density_of_states_mass_mₑ": 3.3, "effective_density_of_conduction_states_at_300_K_per_cm3": 1.5e+20, "conduction_bottom_at": "zone-boundary point k = (0, 0.5, 0)", "distance_to_the_next_conduction_band_of_its_spin_eV": 0.02, "distance_to_the_conduction_bottom_of_the_other_spin_eV": 0.66, "hole_mass_mₑ": 1.7, "hole_masses_by_direction_mₑ": {"at 10° from b": 1.1, "at 24° from the normal to the bc plane": 1.9, "at 11° from the normal to the ab plane": 3.9}, "hole_density_of_states_mass_mₑ": 1.4, "effective_density_of_valence_states_at_300_K_per_cm3": 4e+19, "valence_top_at": "zone-boundary point k = (0.5, 0.5, 0.5)", "distance_to_the_next_valence_band_of_its_spin_eV": 0.76, "distance_to_the_valence_top_of_the_other_spin_eV": 0.74}, "ground_state": {"method": "r²SCAN+U+rVV10", "program": "dft", "energy_above_hull_meV_per_atom": 39, "magnetic_order": "ferromagnetic", "kind_of_order_is_decided_in_this_method": false}, "notes_on_the_results": {"notes": ["The remaining notes are on the crystal's structure and ground state.", "The crystal's relaxation moved far from the starting structure.", "The crystal's relaxation began in space group R3 with 10 atoms in the primitive cell, and didn't keep that symmetry.", "The magnetic order is undecided, since the lowest states are too close to rank with confidence. The spins lie 7.2 Å or more apart and hardly couple, so they would be paramagnetic at all but the lowest temperatures.", "The gap depends on the order: in r²SCAN+U+rVV10 and on the same k-points, another state, with opposed spins and no net moment, has a gap that is 0.21 eV wider."], "on_the_method": {"known_error": "We have no test on magnets or on bands as narrow as its electrons', whose masses depend strongly on the functional and the U, and whose real carriers often hop as small polarons."}}, "run_times": {"this_property": ["r²SCAN+U+rVV10 single point with band energies, 5 runs (10 atoms, 144 k-points, spin-polarised): from 35 s (bands at 88 k-points) to 78 s (bands at 265 k-points) on 16 vCPUs (Intel Xeon), summing to 4.8 min.", "BoltzTraP2, band interpolation and Boltzmann transport (10 atoms, 3 bands, 604 irreducible k-points): 9 s on 4 vCPUs (AMD EPYC).", "Together these used 77 vCPU-minutes."]}}